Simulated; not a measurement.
{"formula": "CuCoOS", "space_group": "P2_1/m", "property": "a calculation that gave no result", "of": {"calculation": "the dielectric response"}, "method": {"name": "the dielectric response, for the crystal as relaxed in r²SCAN", "program": "dft"}, "notes": ["Perturbation theory here doesn't take r²SCAN with spin. So this calculation moves atoms for the vibrations and the Born charges, and takes the electronic permittivity from HSE06, or failing that from PBEsol. It also repeats the whole in PBEsol, for comparison. But where the gap on the k-mesh is under 0.3 eV, it first relaxes the crystal again, with a U or in PBEsol, and in PBEsol perturbation theory gives everything.", "The remaining notes are on the crystal's structure and ground state.", "Without a U, r²SCAN can turn an insulating sulfide or selenide with moments into a metal, as r²SCAN did GaV₄S₈ in our tests, though most such metals had no gap in HSE06 either.", "r²SCAN can give a metal moments that are too large, or that the real one lacks, and can choose the wrong order."], "structure": {"cell": {"a": 3.708, "b": 3.568, "c": 8.789, "beta": 90.17}, "sites": [["Cu", "2e", 0.245, 0.25, 0.4366], ["Co", "2e", 0.1246, 0.25, 0.9027], ["O", "2e", 0.7469, 0.25, 0.4822], ["S", "2e", 0.2835, 0.25, 0.1522]], "relaxed_in": "r²SCAN", "starting_structure": "a calculated one from the Open Quantum Materials Database"}, "ground_state": {"method": "r²SCAN", "program": "dft", "energy_above_hull_meV_per_atom": 468, "magnetic_order": "antiferromagnetic"}, "notes_on_the_results": {"notes": ["With an atom moved, the magnetic atoms' orbitals changed their filling, so the response couldn't be followed.", "The remaining notes are on the crystal's structure and ground state.", "The crystal's relaxation began in space group P4/nmm with 8 atoms in the primitive cell, and didn't keep that symmetry."]}, "run_times": {"this_calculation": ["r²SCAN+U single point, 4 runs (16 atoms, spin-polarised): from 38 s (24 k-points, light settings) to 80 s (48 k-points) on 4 vCPUs (Intel Xeon), summing to 3.7 min.", "r²SCAN+U single point, 2 runs (16 atoms, spin-polarised): 25 s (160 k-points) and 79 s (192 k-points) on 16 vCPUs (Intel Xeon).", "r²SCAN+U search for the lowest filling of the orbitals, 2 runs (16 atoms, 12 k-points, spin-polarised, light settings): 54 s to 3.3 min each on 4 vCPUs (Intel Xeon).", "r²SCAN+U relaxation (16 atoms, 168 k-points, spin-polarised, 12 steps): 94 s on 16 vCPUs (Intel Xeon).", "r²SCAN+U single point with band energies, 3 runs (16 atoms, 160 k-points, spin-polarised): from 30 s (bands at 38 k-points) to 38 s (bands at 40 k-points) on 16 vCPUs (Intel Xeon), summing to 1.8 min.", "r²SCAN+U single point with Berry-phase polarisation, 12 runs (16 atoms, 275 k-points, spin-polarised): 26 s to 13 min each on 16 vCPUs (Intel Xeon), summing to 60 min.", "Together these used 18 vCPU-hours."]}}